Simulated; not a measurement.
{"formula": "La6PSe3S2", "space_group": "C2/m", "property": "plasma frequency and Fermi velocity", "method": {"name": "r²SCAN+rVV10", "program": "The DFT code and BoltzTraP2 26.3.1", "known_error": "In our tests on 28 metals, its plasma frequencies missed the measured ones by 13% in the median and were mostly too high, most of all in the magnets Fe and FeSn, at 1.7 and 2.6 times the measured."}, "notes": ["BoltzTraP2 interpolated the bands from 3979 irreducible k-points. The sums over the Fermi surface are at 300 K, without spin–orbit coupling. The plasma frequency is Drude's, unscreened. All electrons are taken to have one mean free path λ, which isn't calculated. Correlations that make electrons heavier are left out."], "values": {"plasma_frequency_eV": 3.68, "rms_fermi_velocity_1e5_m_per_s": 5.51, "resistivity_times_mean_free_path_1e-16_ohm_m2": 21.2, "lowest_plasma_frequency_eV": 2.99, "highest_plasma_frequency_eV": 4.03, "resistivity_times_mean_free_path_along_best_axis_1e-16_ohm_m2": 18.6, "resistivity_times_mean_free_path_along_worst_axis_1e-16_ohm_m2": 29.0}, "structure": {"cell": {"a": 18.556, "b": 4.234, "c": 8.519, "beta": 104}, "sites": [["La", "4i", 0.1622, 0, 0.0913], ["La", "4i", 0.1703, 0, 0.5734], ["La", "4i", 0.4965, 0, 0.7601], ["P", "2a", 0, 0, 0], ["Se", "2c", 0, 0, 0.5], ["Se", "4i", 0.3332, 0, 0.1677], ["S", "4i", 0.333, 0, 0.6666]], "relaxed_in": "r²SCAN+rVV10", "starting_structure": "a calculated one from the Alexandria database"}, "ground_state": {"method": "r²SCAN+rVV10", "program": "dft", "energy_above_hull_meV_per_atom": 2, "magnetic_order": "none"}, "notes_on_the_results": {"notes": ["The plasma frequency is 4.03 eV at 20° from [101], 3.94 along b and 2.99 at 21° from [10−1], with a root mean square of 3.68. On their own k-mesh, these sums have 0.46 states per eV and atom at the Fermi level.", "The resistivity times λ is 18.6 × 10⁻¹⁶ Ω m² at 20° from [101], 18.8 along b and 29.0 at 21° from [10−1], with a harmonic mean of 21.2."]}, "run_times": {"this_property": ["r²SCAN+rVV10 single point with band energies, 11 runs (12 atoms, 135 k-points): from 17 s (bands at 80 k-points) to 2.2 min (bands at 1,453 k-points) on 16 vCPUs (AMD EPYC), summing to 9.3 min.", "BoltzTraP2, band interpolation and Boltzmann transport, 4 runs (12 atoms, 6 bands): from 4 s (205 irreducible k-points) to 11 s (1,453 irreducible k-points) on 4 vCPUs (AMD EPYC), summing to 26 s.", "BoltzTraP2, band interpolation and Boltzmann transport (12 atoms, 6 bands, 3,979 irreducible k-points): 71 s on 32 vCPUs (Intel Xeon).", "Together these used 3.1 vCPU-hours."]}}